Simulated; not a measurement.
{"formula": "BaPt(BO3)2", "space_group": "R-3", "property": "effective masses", "method": {"name": "r²SCAN without spin–orbit coupling or phonons, as the bare bands' conductivity masses, averaged over each edge's carriers at 300 K", "program": "The DFT code and BoltzTraP2 26.3.1", "known_error": "We have no test on the edges of a gap that may lie between d levels, whose masses depend strongly on the functional."}, "notes": ["A carrier's mass is the harmonic mean over directions.", "The distance to the next band is the least at one k-point, among the states within 0.1 eV of the edge.", "Spin–orbit coupling on its heavy atoms can change the masses markedly.", "Coordinates of k are in the reciprocal axes of the conventional cell.", "The remaining notes are on the crystal's structure and ground state.", "In our tests on compounds of Rh, Ir, Pd, Pt or Au with oxygen or a halogen, the gap in r²SCAN was typically 30 to 50% narrower than HSE06's, which may itself be too wide."], "structure": {"cell": {"a": 4.919, "c": 17.923}, "sites": [["Ba", "3a", 0, 0, 0], ["Pt", "3b", 0, 0, 0.5], ["B", "6c", 0, 0, 0.2252], ["O", "18f", 0.0336, 0.4142, 0.898]], "relaxed_in": "r²SCAN", "starting_structure": "a calculated one, made by putting other elements into a structure from the Materials Project or the Crystallography Open Database and relaxing it with the learned potential PET-OMat"}, "values": {"electron_mass_mₑ": 2.2, "electron_masses_by_direction_mₑ": {"in the ab plane": 1.9, "along c": 3.2}, "electron_density_of_states_mass_mₑ": 4.7, "effective_density_of_conduction_states_at_300_K_per_cm3": 2.6e+20, "conduction_bottom_at": "zone-boundary point k = (0, 0.5, 1)", "distance_to_the_next_conduction_band_eV": 0.53, "hole_mass_mₑ": 2.5, "hole_masses_by_direction_mₑ": {"in the ab plane": 2.4, "along c": 2.7}, "hole_density_of_states_mass_mₑ": 6.9, "effective_density_of_valence_states_at_300_K_per_cm3": 4.5e+20, "valence_top_at": "zone-boundary point k = (0.5, 0, 0.5)", "distance_to_the_next_valence_band_eV": 0.12}, "ground_state": {"method": "r²SCAN", "program": "dft", "energy_above_hull_meV_per_atom": 26, "magnetic_order": "none"}, "run_times": {"this_property": ["r²SCAN single point with band energies (10 atoms, 81 k-points, bands at 86 k-points): 13 s on 4 vCPUs (AMD EPYC).", "r²SCAN single point with band energies, 4 runs (10 atoms, 81 k-points): from 9 s (bands at 268 k-points) to 14 s (bands at 320 k-points) on 16 vCPUs (AMD EPYC), summing to 43 s.", "BoltzTraP2, band interpolation and Boltzmann transport (10 atoms, 5 bands, 609 irreducible k-points): 11 s on 4 vCPUs (Intel Xeon).", "Together these used 13 vCPU-minutes."]}}